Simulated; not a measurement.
{"formula": "Sr2GeO4", "space_group": "Fddd", "property": "point defect", "of": {"defect": "interstitial O"}, "method": {"name": "r²SCAN supercell at one k-point, searched from several starting structures in PBEsol, relaxed in VASP, given its energies by single points in our DFT code, corrected for its size, and set against HSE06's band edges", "program": "VASP 6.6.1 for the supercells' structures, with our DFT code for their energies, our DFT code for the band edges and the permittivity, and pydefect 0.10.1 for the correction", "known_error": "This sort of defect wasn't checked systematically, but donors' levels deeper than 0.1 eV were 0.4 eV from measured ones on average, and anion vacancies' 0.6 eV; formation energies were 0.5 eV off for Schottky and Frenkel pairs, nearly all in halides, and a like calculation of neutral oxygen vacancies was 0.8 eV off. All those tests but the oxygen vacancies' had VASP's energies for the supercells, and not our DFT code's. The cells weren't relaxed again in our DFT code, which would usually change the energies only slightly. A capture's relaxation and emission peak are more sensitive to that."}, "notes": ["Charges from +2 to −2 were calculated, in a supercell of 56 atoms whose images lie 10.5 Å apart. There, at one mean-value k-point, away from Γ, VASP relaxed 16 defect structures with PBEsol, and then, with r²SCAN, the best at each charge that the defect held. A relaxation stops, often at its first step in the second functional, once it is predicted to gain under 4 meV more in the first or 8 meV in the second, and that gain is counted. One that runs out of steps may have up to 50 meV left. The size correction (after Kumagai and Oba) uses a static permittivity of 7.5 to 9.4 by axis.", "The remaining notes are on the crystal's structure and ground state.", "The gap in r²SCAN is typically 20 to 30% too narrow, by our tests."], "caution": "Some of these results are doubtful; see the notes after them.", "values": {"host_band_gap_eV": 5.23, "stable_charges": [2, 1, 0, -1, -2], "transition_levels": [{"charges": "+2/+1", "above_valence_band_eV": 0.02, "below_conduction_band_eV": 5.21}, {"charges": "+1/0", "above_valence_band_eV": 1.07, "below_conduction_band_eV": 4.17}, {"charges": "0/-1", "above_valence_band_eV": 2.83, "below_conduction_band_eV": 2.4}, {"charges": "-1/-2", "above_valence_band_eV": 3.8, "below_conduction_band_eV": 1.43}], "formation_energy_with_fermi_level_at_valence_band_top_eV": {"+2": 1.05, "+1": 1.07, "0": 2.13, "-1": 4.97, "-2": 8.77}, "formation_energy_with_fermi_level_in_mid_gap_eV": 2.13, "growth_for_these_energies": {"favours_the_defect": "most", "chemical_potentials_from_elements_at_0_K_eV": {"O": -1.1}, "in_equilibrium_with": ["O₂ gas at 1000 K and 1 bar"]}, "opposite_growth": {"chemical_potentials_from_elements_at_0_K_eV": {"O": -3.48}, "in_equilibrium_with": ["elemental Ge", "solid Sr₃GeO₅ from the Materials Project"], "adds_to_formation_energy_eV": 2.38}, "unpaired_electrons": {"+2": 0, "+1": 1, "0": 0, "-1": 1, "-2": 0}, "capture_of_a_carrier": {"charge_before": -1, "captures": "hole", "zero_phonon_line_eV": 2.83, "relaxation_energy_eV": null, "mean_phonon_energy_meV": null, "huang_rhys_factor": null, "classical_barrier_to_nonradiative_capture_eV": null, "emission_peak_if_radiative_eV": null, "emission_width_at_300_K_eV": null}}, "structure": {"origin_choice": 2, "cell": {"a": 6.574, "b": 10.463, "c": 13.05}, "sites": [["Sr", "16f", 0.125, 0.439, 0.125], ["Ge", "8a", 0.125, 0.125, 0.125], ["O", "32h", 0.0327, 0.2689, 0.4441]], "relaxed_in": "r²SCAN", "starting_structure": "a calculated one from the Alexandria database"}, "ground_state": {"method": "r²SCAN", "program": "our DFT code", "energy_above_hull_meV_per_atom": 22, "magnetic_order": "none"}, "notes_on_the_results": {"notes": ["Aligned by the mean electrostatic potential, HSE06's valence-band top lies 0.80 eV below r²SCAN's, and its conduction-band bottom 0.27 eV above r²SCAN's, whose gap is 4.17 eV with the supercell's settings. Unless it is said below, a deep level stays put while those edges move, so its depth changes by that edge's shift.", "The formation energies and levels are from single points in our DFT code with r²SCAN, at the same k-point, on the structures that VASP relaxed: the perfect cell's and the defect's at charges of +2, +1, 0, −1 and −2. The elements' energies are our DFT code's too, as the chemical potentials are. The structures, the spins, the orbitals that decide which states count and the relaxation that follows a capture are VASP's. So are r²SCAN's own gap and band edges above, and the energy by which the perfect crystal traps a carrier, which therefore compares only roughly with the energies here.", "At a charge of −2, it has 1 Ge at 1.80 Å and 2 Sr at 2.22 Å, and 2 O atoms have moved 0.7 to 0.8 Å away from it. At a charge of −1, with one unpaired electron and 89% of the atoms' spin on two O, it has 1 Ge at 1.95 Å, 1 O at 2.14 Å and 3 Sr at 2.47 to 2.61 Å. At a charge of 0, it has 1 O at 1.51 Å, and one O atom has moved 0.8 Å away from it. At a charge of +1, with one unpaired electron and 89% of the atoms' spin on three O, it has 1 O at 1.37 Å, and one O atom has moved 1.0 Å off its site. At a charge of +2, it has 2 O at 1.46 to 1.52 Å, and one O atom has moved 1.1 Å off its site.", "From its element at 0 K, whatever else that would form, it costs 1.10 eV less.", "At a charge of −1 the defect can capture a hole from the valence-band top, which frees 2.83 eV. The energy that the atoms then give to phonons is uncertain, since before they move the captured carrier may lie partly in a band, so it isn't given, and nor is what follows from it. Any error in HSE06's gap passes into these energies. The hole is taken from its band's edge, though by this method it first traps itself in this crystal, by 0.73 eV, which would lower the zero-phonon line by as much.", "That near the valence-band top, and at so high a charge, (+2/+1) may not lie in the gap at all, given the error of the correction for the cell's size.", "O₂ is taken as no richer than at 1000 K and 1 bar, and all else is at 0 K. With the Fermi level less than 0.85 eV below the conduction-band bottom its energy is below zero, so it would form until it had pushed the Fermi level back.", "The level (+2/+1) lies inside r²SCAN's own valence band, and would leave the gap if it moved with that edge to HSE06's. By this method, the last hole at a charge of +2 is bound hardly more deeply, if at all, than one that traps itself in the perfect crystal, which gains 0.73 eV with its self-interaction avoided. So it may belong or pass to the host, and that charge may not be stable. Each charge's spin was chosen at a k-point that splits degenerate levels, and in PBEsol unless another came close there, so a higher one may be the true one. Only its likeliest places were calculated, so a lower one may have been missed. Only the nearest neighbours are listed, so longer bonds may be left out. HSE06 often makes so wide a gap too narrow, by a few tenths of an eV or, in the widest, by over 2 eV, so levels may lie further from one edge or both than is given, and one just inside the true gap may be missed. The edges' error also passes into the formation energies of charged states, and of those with a shallow or localised carrier.", "The remaining notes are on the crystal's structure and ground state.", "The crystal lies 22 meV per atom above another structure of this formula, one from the Materials Project in space group Pna2_1."]}, "run_times": {"this_property": ["Our DFT code, r²SCAN single point (14 atoms, 45 k-points): 10 s on 4 vCPUs (AMD EPYC).", "Our DFT code, HSE06 single point with band energies (14 atoms, 3×3×3 k-mesh, bands at 2 k-points): 27 s on 16 vCPUs (AMD EPYC).", "Our DFT code, r²SCAN single point with band energies (14 atoms, 5×5×5 k-mesh, bands at 4 k-points): 11 s on 4 vCPUs (AMD EPYC).", "Our DFT code, r²SCAN DFPT Γ-point phonons, permittivity and Born charges with their ground state (14 atoms, 45 k-points, further k-points of its own for the field's response): 28 s on 16 vCPUs (AMD EPYC).", "pydefect, finite-size charge corrections, 16 runs: 2 to 4 s each on 4 vCPUs (AMD EPYC), summing to 42 s.", "Our DFT code, r²SCAN single point, 6 runs (1 k-point): from 12 s (57 atoms, charged cell) to 75 s (57 atoms, spin-polarised, charged cell) on 4 vCPUs (Intel Xeon), summing to 4.2 min.", "Its runs, timed or not, include those on the perfect crystal, and any on an element, but not those behind its hull of competing phases."]}}